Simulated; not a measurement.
{"series": "Decomposition of M(EtCp)(chd) in the gas", "what_changes": "the metal M", "about": "These values are gathered from the members' own records, and the series may have further members that aren't given here. A pair of members is compared in the methods that have both. The methods disagree on it if two put it in opposite orders, each by more than any stated margin, and it's otherwise too close to tell if one is within that margin. Signs are counted likewise. A percentage is null where the mean size is within the margin. Agreement between methods doesn't show that they're right.", "quantities": [{"quantity": "log10 of the forward rate per second of the first step of decomposition, or of a ceiling on it, at 300 °C", "methods_and_checks": ["Single points in Gaussian bases in the DFT code, on PBE0-D3(BJ) structures, for the single steps that a search with the learned potential OrbMol-v2 found likeliest. Saddles have transition-state theory's rates, and bonds that break without one a ceiling, from rejoining at every collision. The rates are for 10 Pa of the vapour in 100 Pa of N2, and are forward ones alone, so less is lost where the products rejoin. Surfaces, chains and routes of several steps aren't counted, and can be far faster. Against 5 measured rates of silanes' and aluminium alkyls' eliminations at high pressure, the rates were off by a mean factor of 18.1 in ωB97M-V, 19.8 in PBE0-D3(BJ) and 86.0 in r²SCAN-D4. As free-energy barriers, in ωB97M-V, 8 differences between them of over 0.2 eV (0.68 on average) were 29% off, and 100% had the right sign. So ωB97M-V missed our pass mark (tenfold, with differences under 50% off and 85% right in sign). No transition metal's rate was checked, nor the slowing at low pressure."], "members": [{"member": "Rh(EtCp)(chd)", "note": "In ωB97M-V at 300 °C the fastest is Rh(EtCp)(chd) → Rh(EtCp) + chd, which has only a ceiling. It's for single molecules, with no oligomer counted. Its own record has doubts.", "ωB97M-V": -7.1, "PBE0-D3(BJ)": -8.9, "r²SCAN-D4": -10.7, "ωB97M(2)": -13.0, "CCSD(T)": -11.8}, {"member": "Ir(EtCp)(chd)", "note": "In ωB97M-V at 300 °C the fastest is Ir(EtCp)(chd) → Ir(cyclo[C(CH2)CHCHCHCH])(chd) + CH3, which has only a ceiling. It's for single molecules, with no oligomer counted. Its own record has doubts.", "ωB97M-V": -12.1, "PBE0-D3(BJ)": -10.7, "r²SCAN-D4": -7.8, "ωB97M(2)": -12.3, "CCSD(T)": -11.6}], "agreement": {"margin": 0.5, "all methods": {"on_each_member's_sign": {"agree": 2, "disagree": 0}, "on_each_pair's_order": {"agree": 0, "disagree": 1}}, "PBE0-D3(BJ) against ωB97M-V": {"on_each_member's_sign": {"agree": 2, "disagree": 0}, "on_each_pair's_order": {"agree": 1, "disagree": 0}, "mean_difference": -0.2, "mean_absolute_difference_as_percent_of_the_mean_size": 16.7, "mean_absolute_difference_in_changes_between_members_as_percent_of_their_mean_size": 64.0}, "r²SCAN-D4 against ωB97M-V": {"on_each_member's_sign": {"agree": 2, "disagree": 0}, "on_each_pair's_order": {"agree": 0, "disagree": 1}, "mean_difference": 0.35, "mean_absolute_difference_as_percent_of_the_mean_size": 41.1, "mean_absolute_difference_in_changes_between_members_as_percent_of_their_mean_size": 158.0}, "ωB97M(2) against ωB97M-V": {"on_each_member's_sign": {"agree": 2, "disagree": 0}, "on_each_pair's_order": {"agree": 0, "disagree": 1}, "mean_difference": -3.05, "mean_absolute_difference_as_percent_of_the_mean_size": 31.8, "mean_absolute_difference_in_changes_between_members_as_percent_of_their_mean_size": 114.0}, "CCSD(T) against ωB97M-V": {"on_each_member's_sign": {"agree": 2, "disagree": 0}, "on_each_pair's_order": {"agree": 0, "disagree": 0, "too_close_to_tell": 1}, "mean_difference": -2.1, "mean_absolute_difference_as_percent_of_the_mean_size": 27.1, "mean_absolute_difference_in_changes_between_members_as_percent_of_their_mean_size": 104.0}}}]}